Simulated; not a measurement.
{"formula": "Ca7NbSi4O17F", "space_group": "Pc", "property": "band gap under pressure", "method": {"name": "r²SCAN, from cells of slightly less and more volume with the shape and atoms relaxed, at 0 K", "program": "dft", "known_error": "In our tests of r²SCAN on nine mostly stiff crystals without moments, the gap's dE/d ln V was on average 1.0 eV from the measured one and its dE/dP 7 meV per GPa, though a soft crystal's error per GPa can be many times that."}, "notes": ["The remaining notes are on the crystal's structure and ground state.", "In a wide-gap oxide of Ti, V, Nb, Ta, Mo or W, the gap in r²SCAN is typically 0 to 15% below the measured edge of absorption, by our tests."], "caution": "Some of these results are doubtful; see the notes after them.", "structure": {"cell": {"a": 7.382, "b": 10.436, "c": 10.824, "beta": 109.7}, "sites": [["Ca", "2a", 0, 0.1197, 0], ["Ca", "2a", 0.1358, 0.3345, 0.7345], ["Ca", "2a", 0.2054, 0.1479, 0.3773], ["Ca", "2a", 0.3299, 0.3643, 0.152], ["Ca", "2a", 0.5132, 0.1294, 0.9783], ["Ca", "2a", 0.647, 0.3466, 0.7478], ["Ca", "2a", 0.7135, 0.1677, 0.3908], ["Nb", "2a", 0.8258, 0.3603, 0.1271], ["Si", "2a", 0.0321, 0.4321, 0.4495], ["Si", "2a", 0.3347, 0.0535, 0.6924], ["Si", "2a", 0.4492, 0.4458, 0.4323], ["Si", "2a", 0.8959, 0.0581, 0.7018], ["O", "2a", 0.0158, 0.2805, 0.4687], ["O", "2a", 0.0565, 0.2629, 0.1862], ["O", "2a", 0.1131, 0.0306, 0.6942], ["O", "2a", 0.2602, 0.4733, 0.4776], ["O", "2a", 0.3155, 0.002, 0.5481], ["O", "2a", 0.3912, 0.2021, 0.727], ["O", "2a", 0.4181, 0.4694, 0.8011], ["O", "2a", 0.4561, 0.0348, 0.3138], ["O", "2a", 0.4541, 0.2974, 0.3941], ["O", "2a", 0.6244, 0.4877, 0.5627], ["O", "2a", 0.6418, 0.271, 0.1788], ["O", "2a", 0.7518, 0.2797, 0.9635], ["O", "2a", 0.7622, 0.0058, 0.5608], ["O", "2a", 0.8745, 0.2091, 0.7253], ["O", "2a", 0.9067, 0.4871, 0.3052], ["O", "2a", 0.9031, 0.0236, 0.3302], ["O", "2a", 1.0053, 0.4953, 0.0756], ["F", "2a", 0.233, 0.2528, 0.9564]], "relaxed_in": "r²SCAN", "starting_structure": "a measured one from the Crystallography Open Database"}, "values": {"gap_slope_with_pressure_meV_per_GPa": 19.8, "gap_slope_with_log_volume_eV": -2.01, "least_direct_gap_slope_with_log_volume_eV": -1.94, "hydrostatic_bulk_modulus_GPa": 102}, "ground_state": {"method": "r²SCAN", "program": "dft", "energy_above_hull_meV_per_atom": 0, "band_gap_eV": 4.39, "magnetic_order": "none"}, "notes_on_the_results": {"notes": ["With 2% less and more volume (steps of 0.02 in ln V), and the shape and atoms relaxed, the pressure changes by +2.13 and −1.94 GPa, which is a bulk modulus of 102 GPa. Each 1% of volume changes a by 0.27%, b by 0.32% and c by 0.39%, and the angles too.", "The r²SCAN gap changes by +41 meV when squeezed and by −40 meV when stretched, so dE/d ln V is −2.01 eV and dE/dP is 19.8 meV per GPa.", "The least direct gap changes by +39 meV when squeezed and by −38 meV when stretched, so its dE/d ln V is −1.94 eV and its dE/dP is 19.1 meV per GPa.", "Its elastic constants didn't settle whether the structure is mechanically stable, and these results are for it with its symmetry kept."]}, "run_times": {"this_property": ["r²SCAN relaxation in a fixed cell, 7 runs (60 atoms, 48 k-points): from 73 s (4 steps) to 1.8 min (6 steps) on 16 vCPUs (AMD EPYC), summing to 11 min.", "r²SCAN single point with band energies, 3 runs (60 atoms, 20 k-points, bands at 23 k-points): 31 to 52 s each on 16 vCPUs (AMD EPYC), summing to 1.9 min.", "Together these used 3.5 vCPU-hours."]}}